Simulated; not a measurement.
{"series": "The ions of YEt₃₋ₙ(OH)ₙ, in the gas", "what_changes": "the number of Et ligands that OH replaces, n", "about": "These values are gathered from the members' own records, and the series may have further members that aren't given here. A pair of members is compared in the methods that have both. The methods disagree on it if two put it in opposite orders, each by more than any stated margin, and it's otherwise too close to tell if one is within that margin. Signs are counted likewise. A percentage is null where the mean size is within the margin. Agreement between methods doesn't show that they're right.", "quantities": [{"quantity": "the vertical ionisation energy, in eV", "methods_and_checks": ["Single points in PySCF, in a triple-zeta basis with diffuse functions (quadruple zeta for CCSD(T)), on ωB97X-D3(BJ) structures, with a shared spin–orbit shift and, unless the value is vertical, zero-point energy. A member may never have been made. The check that follows covers only the members that are marked as within it. On 24 measured vertical ionisation energies of transition metals' compounds (d⁰ and d¹⁰ halides and oxides, metallocenes and two carbonyls), ωB97M-V is off by a mean of 0.22 eV (2.3%), which passes the limit of 5% that was set beforehand, as do its trends."], "members": [{"member": "YEt2(OH)", "note": "YEt2(OH) has 2 further Y–C contacts at a bonding distance (2.73 Å) and 2 further Y–H contacts at a bonding distance (2.36 Å).", "ωB97M-V": 7.86, "PBE0-D3(BJ)": 7.5, "r²SCAN-D4": 7.3, "B2GP-PLYP-D3(BJ)": 7.66, "CCSD(T)": 7.83}, {"member": "Y(OH)3", "ωB97M-V": 10.56, "PBE0-D3(BJ)": 9.93, "r²SCAN-D4": 9.5, "B2GP-PLYP-D3(BJ)": 10.36, "CCSD(T)": 10.7}], "agreement": {"margin": 0.05, "all methods": {"on_each_member's_sign": {"agree": 2, "disagree": 0}, "on_each_pair's_order": {"agree": 1, "disagree": 0}}, "PBE0-D3(BJ) against ωB97M-V": {"on_each_member's_sign": {"agree": 2, "disagree": 0}, "on_each_pair's_order": {"agree": 1, "disagree": 0}, "mean_difference": -0.495, "mean_absolute_difference_as_percent_of_the_mean_size": 5.4, "mean_absolute_difference_in_changes_between_members_as_percent_of_their_mean_size": 10.0}, "r²SCAN-D4 against ωB97M-V": {"on_each_member's_sign": {"agree": 2, "disagree": 0}, "on_each_pair's_order": {"agree": 1, "disagree": 0}, "mean_difference": -0.81, "mean_absolute_difference_as_percent_of_the_mean_size": 8.8, "mean_absolute_difference_in_changes_between_members_as_percent_of_their_mean_size": 18.5}, "B2GP-PLYP-D3(BJ) against ωB97M-V": {"on_each_member's_sign": {"agree": 2, "disagree": 0}, "on_each_pair's_order": {"agree": 1, "disagree": 0}, "mean_difference": -0.2, "mean_absolute_difference_as_percent_of_the_mean_size": 2.2, "mean_absolute_difference_in_changes_between_members_as_percent_of_their_mean_size": 0.0}, "CCSD(T) against ωB97M-V": {"on_each_member's_sign": {"agree": 2, "disagree": 0}, "on_each_pair's_order": {"agree": 1, "disagree": 0}, "mean_difference": 0.055, "mean_absolute_difference_as_percent_of_the_mean_size": 0.9, "mean_absolute_difference_in_changes_between_members_as_percent_of_their_mean_size": 6.3}}}, {"quantity": "the adiabatic ionisation energy, in eV", "methods_and_checks": ["Single points in PySCF, in a triple-zeta basis with diffuse functions (quadruple zeta for CCSD(T)), on ωB97X-D3(BJ) structures, with a shared spin–orbit shift and, unless the value is vertical, zero-point energy. A member may never have been made. Each ion has the lowest form that any start reached. Other isomers weren't searched for, and may lie lower. The check that follows covers only the members that are marked as within it. On 23 measured adiabatic ionisation energies of transition metals' compounds (small oxides, carbonyls, Cp compounds and three monofluorides), ωB97M-V is off by a mean of 0.22 eV (2.9%), which passes the limit of 5% that was set beforehand, as do its trends."], "members": [{"member": "YEt2(OH)", "note": "YEt2(OH) has 2 further Y–C contacts at a bonding distance (2.73 Å) and 2 further Y–H contacts at a bonding distance (2.36 Å).", "ωB97M-V": 7.05, "PBE0-D3(BJ)": 6.89, "r²SCAN-D4": 6.77, "B2GP-PLYP-D3(BJ)": 6.97, "CCSD(T)": 7.08}, {"member": "Y(OH)3", "ωB97M-V": 9.7, "PBE0-D3(BJ)": 9.45, "r²SCAN-D4": 9.26, "B2GP-PLYP-D3(BJ)": 9.78, "CCSD(T)": 9.9}], "agreement": {"margin": 0.05, "all methods": {"on_each_member's_sign": {"agree": 2, "disagree": 0}, "on_each_pair's_order": {"agree": 1, "disagree": 0}}, "PBE0-D3(BJ) against ωB97M-V": {"on_each_member's_sign": {"agree": 2, "disagree": 0}, "on_each_pair's_order": {"agree": 1, "disagree": 0}, "mean_difference": -0.205, "mean_absolute_difference_as_percent_of_the_mean_size": 2.4, "mean_absolute_difference_in_changes_between_members_as_percent_of_their_mean_size": 3.4}, "r²SCAN-D4 against ωB97M-V": {"on_each_member's_sign": {"agree": 2, "disagree": 0}, "on_each_pair's_order": {"agree": 1, "disagree": 0}, "mean_difference": -0.36, "mean_absolute_difference_as_percent_of_the_mean_size": 4.3, "mean_absolute_difference_in_changes_between_members_as_percent_of_their_mean_size": 6.0}, "B2GP-PLYP-D3(BJ) against ωB97M-V": {"on_each_member's_sign": {"agree": 2, "disagree": 0}, "on_each_pair's_order": {"agree": 1, "disagree": 0}, "mean_difference": 0.0, "mean_absolute_difference_as_percent_of_the_mean_size": 1.0, "mean_absolute_difference_in_changes_between_members_as_percent_of_their_mean_size": 6.0}, "CCSD(T) against ωB97M-V": {"on_each_member's_sign": {"agree": 2, "disagree": 0}, "on_each_pair's_order": {"agree": 1, "disagree": 0}, "mean_difference": 0.115, "mean_absolute_difference_as_percent_of_the_mean_size": 1.4, "mean_absolute_difference_in_changes_between_members_as_percent_of_their_mean_size": 6.4}}}, {"quantity": "the adiabatic electron affinity, in eV", "methods_and_checks": ["Single points in PySCF, in a triple-zeta basis with diffuse functions (quadruple zeta for CCSD(T)), on ωB97X-D3(BJ) structures, with a shared spin–orbit shift and, unless the value is vertical, zero-point energy. A member may never have been made. Each ion has the lowest form that any start reached. Other isomers weren't searched for, and may lie lower. The check that follows covers only the members that are marked as within it. On 36 measured adiabatic electron affinities of transition metals' compounds (mostly oxides and carbonyls, with only two halides), ωB97M-V is off by a mean of 0.20 eV (9.8%), which passes the limit of 12% that was set beforehand, as do its trends."], "members": [{"member": "YEt2(OH)", "note": "YEt2(OH) has 2 further Y–C contacts at a bonding distance (2.73 Å) and 2 further Y–H contacts at a bonding distance (2.36 Å). YEt2(OH)⁻ has 2 stretched or broken Y–H bonds (3.42 Å). So this value isn't comparable with an intact ion's.", "ωB97M-V": 0.31, "PBE0-D3(BJ)": 0.48, "r²SCAN-D4": 0.46, "B2GP-PLYP-D3(BJ)": 0.45, "CCSD(T)": 0.53}, {"member": "Y(OH)3", "note": "Y(OH)3⁻ keeps 1 imaginary mode, of up to 72i cm⁻¹, which pushing the atoms that way didn't remove.", "ωB97M-V": 0.21, "PBE0-D3(BJ)": 0.39, "r²SCAN-D4": 0.41, "B2GP-PLYP-D3(BJ)": 0.34, "CCSD(T)": 0.38}], "agreement": {"margin": 0.05, "all methods": {"on_each_member's_sign": {"agree": 2, "disagree": 0}, "on_each_pair's_order": {"agree": 0, "disagree": 0, "too_close_to_tell": 1}}, "PBE0-D3(BJ) against ωB97M-V": {"on_each_member's_sign": {"agree": 2, "disagree": 0}, "on_each_pair's_order": {"agree": 1, "disagree": 0}, "mean_difference": 0.175, "mean_absolute_difference_as_percent_of_the_mean_size": 67.3, "mean_absolute_difference_in_changes_between_members_as_percent_of_their_mean_size": 10.0}, "r²SCAN-D4 against ωB97M-V": {"on_each_member's_sign": {"agree": 2, "disagree": 0}, "on_each_pair's_order": {"agree": 0, "disagree": 0, "too_close_to_tell": 1}, "mean_difference": 0.175, "mean_absolute_difference_as_percent_of_the_mean_size": 67.3, "mean_absolute_difference_in_changes_between_members_as_percent_of_their_mean_size": 50.0}, "B2GP-PLYP-D3(BJ) against ωB97M-V": {"on_each_member's_sign": {"agree": 2, "disagree": 0}, "on_each_pair's_order": {"agree": 1, "disagree": 0}, "mean_difference": 0.135, "mean_absolute_difference_as_percent_of_the_mean_size": 51.9, "mean_absolute_difference_in_changes_between_members_as_percent_of_their_mean_size": 10.0}, "CCSD(T) against ωB97M-V": {"on_each_member's_sign": {"agree": 2, "disagree": 0}, "on_each_pair's_order": {"agree": 1, "disagree": 0}, "mean_difference": 0.195, "mean_absolute_difference_as_percent_of_the_mean_size": 75.0, "mean_absolute_difference_in_changes_between_members_as_percent_of_their_mean_size": 50.0}}}, {"quantity": "the peak of the total cross section for ionisation by electrons, in Å²", "methods_and_checks": ["The binary-encounter-Bethe (BEB) model, on PySCF's Hartree–Fock orbitals with its threshold moved to DFT's ionisation energy, or on G₀W₀'s levels from ωB97X-D3(BJ). Both have core potentials beyond Ne. On 1 measured peak cross section of a transition metal's compound, BEB on Hartree–Fock's levels is off by 0.30 Å² (2.0%), but that is too few to judge."], "members": [{"member": "YEt2(OH)", "note": "YEt2(OH) has 2 further Y–C contacts at a bonding distance (2.73 Å) and 2 further Y–H contacts at a bonding distance (2.36 Å).", "BEB on Hartree–Fock's levels": 17.9, "BEB on G₀W₀'s levels": 20.2}, {"member": "Y(OH)3", "BEB on Hartree–Fock's levels": 9.85, "BEB on G₀W₀'s levels": 11.2}], "agreement": {"BEB on G₀W₀'s levels against BEB on Hartree–Fock's levels": {"on_each_member's_sign": {"agree": 2, "disagree": 0}, "on_each_pair's_order": {"agree": 1, "disagree": 0}, "mean_difference": 1.83, "mean_absolute_difference_as_percent_of_the_mean_size": 13.2, "mean_absolute_difference_in_changes_between_members_as_percent_of_their_mean_size": 11.8}}}, {"quantity": "the mean static electronic polarisability, in Å³", "methods_and_checks": ["ωB97M-V without its VV10 term, in PySCF, with all electrons in x2c-TZVPPall and diffuse functions. The polarisability is the electronic part alone, from the dipole in small static fields. The check that follows covers only the members that are marked as within it. On 16 measured polarisabilities (of hydrides, halides, three metallocenes and OsO4), ωB97M-V is off by a mean of 0.31 Å³ (3.6%), which passes the limit of 6% that was set beforehand, as do its trends."], "members": [{"member": "YEt2(OH)", "note": "YEt2(OH) has 2 further Y–C contacts at a bonding distance (2.73 Å) and 2 further Y–H contacts at a bonding distance (2.36 Å).", "ωB97M-V": 14.4}, {"member": "Y(OH)3", "ωB97M-V": 7.29}]}]}